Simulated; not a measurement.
{"formula": "RbScSiSe4", "space_group": "P2_1/m", "property": "spin–orbit splittings at the band edges", "method": {"name": "r²SCAN with spin–orbit coupling", "program": "dft", "known_error": "In our tests on 11 semiconductors with no atom heavier than tellurium, r²SCAN's split-off energies were typically 5% under the measured ones (in Carrier and Wei, arXiv:cond-mat/0403409), while its gaps are usually too narrow, and its spin splittings have had only one test against measurement (Sakano et al., arXiv:1205.3005)."}, "notes": ["The bands, and so the gap, were made self-consistent with spin–orbit coupling, with no atom moved.", "The crystal has an inversion, which with time reversal keeps every level twofold, so no band's spins are split.", "Coordinates of k are in the reciprocal axes of the conventional cell.", "The remaining notes are on the crystal's structure and ground state.", "The gap in r²SCAN+rVV10 is typically 20 to 30% too narrow, by our tests."], "structure": {"cell": {"a": 6.389, "b": 6.889, "c": 9.141, "beta": 109.14}, "sites": [["Rb", "2e", 0.2392, 0.25, 0.054], ["Sc", "2e", 0.224, 0.25, 0.5493], ["Si", "2e", 0.7763, 0.25, 0.6615], ["Se", "2e", 0.5424, 0.25, 0.4187], ["Se", "2e", 0.5792, 0.25, 0.8238], ["Se", "4f", 0.0177, 0.504, 0.698]], "relaxed_in": "r²SCAN+rVV10", "starting_structure": "a calculated one from the Alexandria database"}, "values": {"r²SCAN_gap_without_the_coupling_eV": 1.72, "r²SCAN_gap_with_the_coupling_eV": 1.69, "valence_top_at": "Γ", "conduction_bottom_at": "zone-boundary point k = (0.5, 0, −0.5)", "valence_spin_splitting_meV": 0, "valence_spin_splitting_coefficient_α_eV_Å": 0, "conduction_spin_splitting_meV": 0, "conduction_spin_splitting_coefficient_α_eV_Å": 0}, "ground_state": {"method": "r²SCAN+rVV10", "program": "dft", "energy_above_hull_meV_per_atom": 30, "magnetic_order": "none"}, "notes_on_the_results": {"notes": ["Without the coupling, neither edge is a threefold level that lies clear of the other bands, so no split-off energy is given."]}, "run_times": {"this_property": ["r²SCAN single point, 2 runs (14 atoms): 17 s (24 k-points) and 34 s (96 k-points) on 4 vCPUs (Intel Xeon).", "r²SCAN single point with band energies, 2 runs (14 atoms, 24 k-points): 18 s (bands at 84 k-points) and 18 s (bands at 39 k-points) on 16 vCPUs (Intel Xeon).", "r²SCAN single point with band energies (14 atoms, 24 k-points, bands at 20 k-points): 23 s on 4 vCPUs (Intel Xeon).", "r²SCAN+SOC single point with band energies (14 atoms, 24 k-points, with a search for the band edges over many further k-points): 28 s on 16 vCPUs (Intel Xeon).", "Together these used 22 vCPU-minutes."]}}